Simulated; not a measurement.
{"formula": "Na2Li2B2O5", "space_group": "Cmcm", "property": "electronic permittivity and Born charges", "method": {"name": "HSE06 perturbation theory, with the ions held, on the structure from r²SCAN", "program": "dft", "known_error": "In our tests of HSE06 on 19 crystals without moments, the electronic permittivity was typically 2% from the measured one, and at worst 35% too low."}, "notes": ["The indices and the reflectance, at normal incidence, hold well below the gap and above the vibrations, and the polarisability is by Clausius and Mossotti's relation. A single permittivity is a mean over directions, and the single index and the reflectance follow from the mean electronic permittivity. The principal indices are listed lowest first, and the birefringence is their spread.", "Tensors have x along a and y in the plane of a and b, and a Born tensor is that of the atom at its site's listed position, with a row for each direction of the field. An element's sites are numbered in the structure's order.", "The structure's stability wasn't tested in HSE06.", "The remaining notes are on the crystal's structure and ground state.", "The gap in r²SCAN is typically 20 to 30% too narrow, by our tests."], "structure": {"cell": {"a": 3.275, "b": 9.978, "c": 13.365}, "sites": [["Na", "4a", 0, 0, 0], ["Na", "4c", 0, 0.1235, 0.25], ["Li", "8f", 0, 0.2899, 0.5688], ["B", "8f", 0, 0.4105, 0.1523], ["O", "4c", 0, 0.3552, 0.25], ["O", "8f", 0, 0.3179, 0.0764], ["O", "8f", 0, 0.4561, 0.6355]], "relaxed_in": "r²SCAN", "starting_structure": "a measured one from the Crystallography Open Database"}, "values": {"electronic_permittivity": 2.39, "refractive_index": 1.54, "principal_refractive_indices": [1.483, 1.573, 1.577], "birefringence": 0.094, "reflectance_below_the_gap": 0.046, "electronic_polarisability_Å3_per_formula_unit": 8.24, "electronic_permittivity_tensor": [[2.2, 0, 0], [0, 2.47, 0], [0, 0, 2.49]], "born_charges_e": [{"site": "Na1", "mean": 1.07, "tensor": [[1.12, 0, 0], [0, 0.97, -0.12], [0, -0.08, 1.12]]}, {"site": "Na2", "mean": 1.05, "tensor": [[1.02, 0, 0], [0, 1.13, 0], [0, 0, 0.98]]}, {"site": "Li", "mean": 1.05, "tensor": [[0.96, 0, 0], [0, 1.14, 0.03], [0, -0.04, 1.03]]}, {"site": "B", "mean": 1.94, "tensor": [[0.67, 0, 0], [0, 2.44, 0.18], [0, -0.1, 2.72]]}, {"site": "O1", "mean": -1.59, "tensor": [[-0.67, 0, 0], [0, -1.23, 0], [0, 0, -2.88]]}, {"site": "O2", "mean": -1.67, "tensor": [[-1.24, 0, 0], [0, -1.82, -0.52], [0, -0.5, -1.95]]}, {"site": "O3", "mean": -1.58, "tensor": [[-1.12, 0, 0], [0, -2.2, -0.25], [0, -0.24, -1.41]]}]}, "ground_state": {"method": "r²SCAN", "program": "dft", "energy_above_hull_meV_per_atom": 0, "magnetic_order": "none"}, "run_times": {"this_property": ["HSE06 single point (22 atoms, 12 k-points): 8 s on 16 vCPUs (AMD EPYC).", "HSE06 DFPT permittivity and Born charges with their ground state (22 atoms, 12 k-points, further k-points of its own for the field's response): 35 s on 16 vCPUs (AMD EPYC).", "Together these used 11 vCPU-minutes."]}}